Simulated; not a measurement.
{"formula": "La4MgMo2O12", "space_group": "P-1", "property": "relaxed structure and formation energy", "method": {"name": "r²SCAN+U (U = 2.7 eV on Mo)", "program": "dft", "known_error": "On oxides and halides with a U in our tests, it missed measured formation enthalpies by 0.03 eV per atom and volumes by 1% on average. Its competing phases and elements may have used any of our builds. Put on one zero, their energies agreed within 0.13 meV per atom in nine of ten, but about one magnetic run in fifty ended in another state."}, "notes": ["The hull is built from a list of measured and predicted phases of these elements, in the same method. Most of those were relaxed by a learned potential and then loosely by DFT, which in a few left the potential's cell as it was.", "The energies of the metals with a U, and of O₂, F₂ and Cl₂, each have a shift that is fitted to measured formation enthalpies.", "A label such as La1 counts that element's sites, in the structure's order.", "The formation energy is relative to double hcp La, hcp Mg, Mo's fitted energy and O₂'s fitted energy.", "Our list of phases has no other structure of this formula, so none was compared.", "The relaxed crystal is itself among the listed phases, one from the Materials Project.", "Its gap is called direct or indirect in the zone of the magnetic cell, which is twice as large as the crystal's primitive cell and folds its bands.", "The gap in r²SCAN+U may be too narrow, but a U on Mo or W can also open a gap in a crystal that is really a metal.", "r²SCAN+U can choose the wrong magnetic order, or give one to a crystal that really has none.", "A U can give moments to a compound with one d electron that really has none, as it does the metal SrVO₃, and VO₂, whose ions really pair."], "caution": "Some of these results are doubtful; see the notes after them.", "values": {"formation_energy_eV_per_atom": -3.12, "energy_above_hull_meV_per_atom": 46, "band_gap_eV": 1.52, "gap_is_direct": false, "least_direct_gap_eV": 1.57, "density_g_per_cm3": 6.17, "volume_Å3_per_atom": 13.64, "magnetic_order": "antiferromagnetic", "kind_of_order_is_decided_in_this_method": true, "net_moment_μB_per_formula_unit": 0.0, "dimensions_of_bonding": 3, "is_polar": false, "nearest_neighbours_Å": {"Mo–O": 1.87, "Mg–O": 2.08, "La–O": 2.36}, "neighbours": {"La1 and La2": "8 O at 2.36 to 2.97 Å [1 more O at 3.28 to 3.33 Å]", "Mg": "6 O (2 at 2.08, 2 at 2.13 and 2 at 2.17 Å) [MgO₆ octahedron]", "Mo1 and Mo2": "6 O at 1.87 to 2.06 Å [MoO₆ octahedron, uneven bonds]", "O1": "1 Mo at 2.03 Å, 1 Mg at 2.08 Å and 2 La at 2.40 and 2.50 Å", "O2": "1 Mo at 1.89 Å and 3 La (1 at 2.42, 1 at 2.73 and 1 at 2.74 Å)", "O3": "1 Mo at 2.04 Å, 1 Mg at 2.13 Å and 3 La (1 at 2.44, 1 at 2.63 and 1 at 2.94 Å)", "O4": "1 Mo at 1.99 Å and 3 La (1 at 2.36 and 2 at 2.58 Å)", "O5": "1 Mo at 2.06 Å, 1 Mg at 2.17 Å and 3 La (1 at 2.49, 1 at 2.56 and 1 at 2.97 Å)", "O6": "1 Mo at 1.87 Å and 2 La at 2.43 and 2.50 Å"}, "shortest_distances_of_other_pairs_Å": {"La–Mo": 3.19, "La–Mg": 3.3, "La–La": 3.85, "Mg–Mo": 3.96}, "lowest_mixture_of_other_formulas": [{"formula": "La2MgMoO6", "space_group": "P-1", "share_of_atoms": 0.526, "formation_energy_eV_per_atom": -3.18, "structure_is_from": "the Materials Project"}, {"formula": "La2MoO6", "space_group": "I4_1/acd", "share_of_atoms": 0.474, "formation_energy_eV_per_atom": -3.151, "structure_is_from": "the Materials Project"}], "energy_above_that_mixture_meV_per_atom": 46}, "structure": {"cell": {"a": 5.608, "b": 5.841, "c": 7.922, "alpha": 91.18, "beta": 91.96, "gamma": 90.88}, "sites": [["La", "2i", 0.0351, 0.5611, 0.2553], ["La", "2i", 0.4932, 0.0668, 0.263], ["Mg", "1a", 0, 0, 0], ["Mo", "1b", 0, 0, 0.5], ["Mo", "1e", 0.5, 0.5, 0], ["O", "2i", 0.0932, 0.0316, 0.7499], ["O", "2i", 0.1627, 0.277, 0.455], ["O", "2i", 0.215, 0.297, 0.0561], ["O", "2i", 0.294, 0.8288, 0.4511], ["O", "2i", 0.3021, 0.7843, 0.0582], ["O", "2i", 0.3904, 0.5226, 0.7755]], "relaxed_in": "r²SCAN+U (U = 2.7 eV on Mo)", "before_relaxation": {"source": "a calculated one from the Materials Project", "space_group": "P-1", "cell": {"a": 5.648, "b": 5.932, "c": 8.02, "alpha": 91.11, "beta": 92.24, "gamma": 90.87}, "sites": [["La", "2i", 0.04, 0.5647, 0.2578], ["La", "2i", 0.4912, 0.0705, 0.2651], ["Mg", "1a", 0, 0, 0], ["Mo", "1b", 0, 0, 0.5], ["Mo", "1e", 0.5, 0.5, 0], ["O", "2i", 0.1001, 0.0372, 0.7502], ["O", "2i", 0.1611, 0.2784, 0.4513], ["O", "2i", 0.2151, 0.2977, 0.0618], ["O", "2i", 0.2969, 0.8309, 0.4512], ["O", "2i", 0.3051, 0.7839, 0.067], ["O", "2i", 0.3768, 0.5319, 0.7772]]}}, "notes_on_the_results": {"notes": ["DFT reaches this structure both by itself and after a learned potential has taken the relaxation's first steps. No distortion of lower symmetry was looked for, except any that an order of spins or orbitals brings, so the crystal may be unstable against one.", "Through its 8 O, La1 shares faces with 1 Mg and 1 Mo, edges with 4 La and 2 Mo, and corners with 6 La, 1 Mg and 1 Mo. Through its 8 O, La2 shares a face with 1 Mo, edges with 4 La, 2 Mg and 2 Mo, and corners with 6 La and 1 Mo. Through its 6 O, Mg shares faces with 2 La, edges with 4 La, and corners with 2 La and 6 Mo. Through its 6 O, Mo1 shares faces with 2 La, edges with 4 La, and corners with 2 La and 2 Mg. Through its 6 O, Mo2 shares faces with 2 La, edges with 4 La, and corners with 2 La and 4 Mg.", "Occupations of the d shells' natural orbitals, out of 1 for each spin, with U = 2.7 eV on Mo: Mo1, majority 0.96, 0.42, 0.38, 0.34, 0.33 and minority 0.40, 0.37, 0.30, 0.29, 0.23; Mo2, majority 0.97, 0.42, 0.37, 0.34, 0.33 and minority 0.39, 0.36, 0.30, 0.29, 0.21.", "The electrons with a U may settle in several states, and this is the lowest that a search found in this cell."]}, "run_times": {"relaxation_and_ground_state": ["The learned potential PET-MAD, first guess at the structure, which DFT may not use (19 atoms): 19 s on 4 vCPUs (AMD EPYC).", "r²SCAN+U single point, 6 runs: from 14 s (19 atoms, 36 k-points, light settings) to 73 s (38 atoms, 12 k-points, spin-polarised, light settings) on 4 vCPUs, summing to 3.9 min.", "r²SCAN+U single point, 17 runs (spin-polarised): from 11 s (19 atoms, 36 k-points, light settings) to 66 s (38 atoms, 90 k-points) on 16 vCPUs, summing to 6.1 min.", "r²SCAN+U single point (19 atoms, 180 k-points, spin-polarised): 5 s on one H100 GPU.", "r²SCAN+U search for the lowest filling of the orbitals, 3 runs (spin-polarised, light settings): from 55 s (38 atoms, 8 k-points) to 5.1 min (19 atoms, 12 k-points) on 4 vCPUs (Intel Xeon), summing to 11 min.", "r²SCAN+U relaxation (19 atoms, 72 k-points, spin-polarised, 8 steps): 6 s on one H100 GPU.", "r²SCAN+U relaxation (19 atoms, 24 k-points, spin-polarised, 6 steps): 32 s on 16 vCPUs (Intel Xeon).", "r²SCAN+U single point with band energies, 3 runs (38 atoms, 90 k-points, spin-polarised): from 37 s (bands at 15 k-points) to 2.3 min (bands at 53 k-points) on 16 vCPUs, summing to 4.7 min.", "Together these used 4.0 vCPU-hours and 11 s of an H100."]}}